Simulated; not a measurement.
{"material": "amorphous Zr₀.₆Ca₀.₄O₁.₆ on GaN", "family": "amorphous insulators on GaN and silicon carbide", "design": {"channel": "GaN", "host": "Zr", "guest": "Ca", "share": 0.4, "nitrogen": 0}, "what": "one periodic stack of amorphous Zr₀.₆Ca₀.₄O₁.₆ and GaN(0001), with two interfaces", "formula": "Ca17Ga120Zr25H18N120O76", "method": "Quenched from the melt with the learned potential PET-MAD, and partly relaxed in r²SCAN with the channel's inner planes held. The barriers use this stack's line-up, HSE06 edges for the channel, and dielectric-dependent PBE0 edges for the vibrating glass. The channel is two mirrored halves, whose backs are capped with hydrogen and face each other across a gap.", "check_against_measurements": {"summary": "Barriers for holes were compared with 18 photoemission values from three groups, mostly of simple oxides on GaN. A change of insulator within one group's values was 0.63 eV off, against 1.03 eV for predicting no change, but among the metal oxides alone it was hardly better than predicting no change. Barriers for electrons failed the same check (1.6 eV off, no better than no change), and oxynitrides, the interface's own dipole and the other properties are unchecked.", "properties": {"barrier for holes": {"bar": "missed, with an error in a change of 0.63 eV, where 0.5 was allowed and predicting no change gives 1.03", "least_change_taken_as_resolved": "0.65 eV"}}, "failed": {"barrier for electrons": "an error in a change of 1.63 eV, against a bar of 0.50 and 1.60 for predicting no change"}}, "known_limit": "Against 12 measured cases on GaN and SiC, ten of this method's conduction edges were within about 0.8 eV, as often high as low. MgO's was about 3 eV too low, and that of an oxide of Al and Ti 1.5 eV too high. So a change in the barrier for electrons between insulators was no better than predicting none.", "caveats": ["By our own rule, a cell is partly crystallised if its cations' strongest Bragg peak is over half a perfect crystal's. Glassy ones have 0.15 to 0.4 of it, and some lie between.", "The hybrid's gaps of these glasses can miss those of real films by about 2 eV either way. Silica's is 9.9 eV against a measured 8.9 (Afanas'ev and Stesmans, 2000), and MgO's barriers on GaN are 2.3 eV for holes and 0.1 for electrons, against a measured 1.2 and 2.8 (Supardan and colleagues, 2019)."], "against_photoemission": "This very pair wasn't compared. In the check's ZrO₂ on GaN, the insulator's conduction edge over the channel's valence edge is 0.32 eV below one group's measured value, and the barrier for holes is 0.75 eV above one group's measured value. This design may miss by another amount.", "quench_ps": 13.8, "partly_crystallised": false, "strongest_bragg_peak_of_the_cations": 0.318, "barriers_ev": {"electrons": 1.562, "holes": 1.078}, "r2scan_gap_at_one_k_point_ev": 2.372, "largest_force_left_ev_angstrom": 0.087, "structure_from_learned_potential": {"lattice_angstrom": [[9.567, 5.524, 0.0], [-9.567, 5.524, 0.0], [0.0, 0.0, 46.828]], "sites_fractional": [["Ga", 0.0057, 0.4995, 0.594], ["Ga", 0.1673, 0.8348, 0.5999], ["Ga", 0.0013, 0.0008, 0.6008], ["Ga", 0.1675, 0.3345, 0.6009], ["Ga", 0.3292, 0.6643, 0.5987], ["Ga", 0.3325, 0.1681, 0.6017], ["Ga", 0.5003, 0.5014, 0.5997], ["Ga", 0.6682, 0.8343, 0.5985], ["Ga", 0.5002, 0.0046, 0.5971], ["Ga", 0.6641, 0.331, 0.5981], ["Ga", 0.8334, 0.6735, 0.5965], ["Ga", 0.835, 0.1677, 0.5999], ["N", 0.1692, 0.672, 0.5842], ["N", 0.3322, 0.0037, 0.5857], ["N", 0.1671, 0.1677, 0.5869], ["N", 0.332, 0.4993, 0.5858], ["N", 0.499, 0.8337, 0.5858], ["N", 0.4982, 0.3325, 0.586], ["N", 0.6639, 0.6666, 0.5848], ["N", 0.8355, 0.0003, 0.5859], ["N", 0.6702, 0.1687, 0.585], ["N", 0.8331, 0.5015, 0.5856], ["N", 0.0024, 0.8377, 0.5852], ["N", 0.0025, 0.33, 0.5845], ["Ga", 0.1682, 0.6688, 0.543], ["Ga", 0.3327, 0.001, 0.544], ["Ga", 0.1669, 0.1668, 0.5447], ["Ga", 0.3327, 0.4993, 0.5441], ["Ga", 0.4999, 0.8331, 0.5438], ["Ga", 0.4989, 0.3327, 0.5441], ["Ga", 0.6655, 0.6664, 0.5433], ["Ga", 0.8343, 0.0002, 0.5441], ["Ga", 0.6678, 0.167, 0.5434], ["Ga", 0.8325, 0.5, 0.5433], ["Ga", 0.0012, 0.8349, 0.5437], ["Ga", 0.0006, 0.3314, 0.5432], ["N", 0.0, 0.5, 0.53], ["N", 0.1667, 0.8333, 0.53], ["N", 0.0, 0.0, 0.53], ["N", 0.1667, 0.3333, 0.53], ["N", 0.3333, 0.6667, 0.53], ["N", 0.3333, 0.1667, 0.53], ["N", 0.5, 0.5, 0.53], ["N", 0.6667, 0.8333, 0.53], ["N", 0.5, 0.0, 0.53], ["N", 0.6667, 0.3333, 0.53], ["N", 0.8333, 0.6667, 0.53], ["N", 0.8333, 0.1667, 0.53], ["Ga", 0.0, 0.5, 0.4882], ["Ga", 0.1667, 0.8333, 0.4882], ["Ga", 0.0, 0.0, 0.4882], ["Ga", 0.1667, 0.3333, 0.4882], ["Ga", 0.3333, 0.6667, 0.4882], ["Ga", 0.3333, 0.1667, 0.4882], ["Ga", 0.5, 0.5, 0.4882], ["Ga", 0.6667, 0.8333, 0.4882], ["Ga", 0.5, 0.0, 0.4882], ["Ga", 0.6667, 0.3333, 0.4882], ["Ga", 0.8333, 0.6667, 0.4882], ["Ga", 0.8333, 0.1667, 0.4882], ["N", 0.1667, 0.6667, 0.4746], ["N", 0.3333, 1.0, 0.4746], ["N", 0.1667, 0.1667, 0.4746], ["N", 0.3333, 0.5, 0.4746], ["N", 0.5, 0.8333, 0.4746], ["N", 0.5, 0.3333, 0.4746], ["N", 0.6667, 0.6667, 0.4746], ["N", 0.8333, 1.0, 0.4746], ["N", 0.6667, 0.1667, 0.4746], ["N", 0.8333, 0.5, 0.4746], ["N", 0.0, 0.8333, 0.4746], ["N", 1.0, 0.3333, 0.4746], ["Ga", 0.1667, 0.6667, 0.4328], ["Ga", 0.3333, 1.0, 0.4328], ["Ga", 0.1667, 0.1667, 0.4328], ["Ga", 0.3333, 0.5, 0.4328], ["Ga", 0.5, 0.8333, 0.4328], ["Ga", 0.5, 0.3333, 0.4328], ["Ga", 0.6667, 0.6667, 0.4328], ["Ga", 0.8333, 1.0, 0.4328], ["Ga", 0.6667, 0.1667, 0.4328], ["Ga", 0.8333, 0.5, 0.4328], ["Ga", 0.0, 0.8333, 0.4328], ["Ga", 1.0, 0.3333, 0.4328], ["N", 0.0, 0.5, 0.4191], ["N", 0.1667, 0.8333, 0.4191], ["N", 0.0, 0.0, 0.4191], ["N", 0.1667, 0.3333, 0.4191], ["N", 0.3333, 0.6667, 0.4191], ["N", 0.3333, 0.1667, 0.4191], ["N", 0.5, 0.5, 0.4191], ["N", 0.6667, 0.8333, 0.4191], ["N", 0.5, 0.0, 0.4191], ["N", 0.6667, 0.3333, 0.4191], ["N", 0.8333, 0.6667, 0.4191], ["N", 0.8333, 0.1667, 0.4191], ["Ga", 0.0, 0.5, 0.3773], ["Ga", 0.1667, 0.8333, 0.3773], ["Ga", 0.0, 0.0, 0.3773], ["Ga", 0.1667, 0.3333, 0.3773], ["Ga", 0.3333, 0.6667, 0.3773], ["Ga", 0.3333, 0.1667, 0.3773], ["Ga", 0.5, 0.5, 0.3773], ["Ga", 0.6667, 0.8333, 0.3773], ["Ga", 0.5, 0.0, 0.3773], ["Ga", 0.6667, 0.3333, 0.3773], ["Ga", 0.8333, 0.6667, 0.3773], ["Ga", 0.8333, 0.1667, 0.3773], ["N", 0.1667, 0.6667, 0.3636], ["N", 0.3333, 1.0, 0.3636], ["N", 0.1667, 0.1667, 0.3636], ["N", 0.3333, 0.5, 0.3636], ["N", 0.5, 0.8333, 0.3636], ["N", 0.5, 0.3333, 0.3636], ["N", 0.6667, 0.6667, 0.3636], ["N", 0.8333, 1.0, 0.3636], ["N", 0.6667, 0.1667, 0.3636], ["N", 0.8333, 0.5, 0.3636], ["N", 0.0, 0.8333, 0.3636], ["N", 1.0, 0.3333, 0.3636], ["H", 0.3333, 1.0, 0.3419], ["H", 0.1667, 0.1667, 0.3419], ["H", 0.3333, 0.5, 0.3419], ["H", 0.5, 0.8333, 0.3419], ["H", 0.6667, 0.6667, 0.3419], ["H", 0.6667, 0.1667, 0.3419], ["H", 0.8333, 0.5, 0.3419], ["H", 0.0, 0.8333, 0.3419], ["H", 1.0, 0.3333, 0.3419], ["Ga", 0.0018, 0.5001, 0.0009], ["Ga", 0.1706, 0.8334, 0.9991], ["Ga", 0.0011, 0.0006, 0.0081], ["Ga", 0.1701, 0.335, 0.9986], ["Ga", 0.3352, 0.6672, 1.0], ["Ga", 0.3421, 0.1713, 0.9972], ["Ga", 0.5062, 0.5041, 0.9976], ["Ga", 0.6663, 0.8306, 0.0001], ["Ga", 0.5052, 0.0016, 0.9995], ["Ga", 0.6693, 0.3358, 0.9982], ["Ga", 0.8341, 0.6671, 0.9981], ["Ga", 0.8329, 0.1684, 0.003], ["N", 0.1673, 0.6674, 0.0141], ["N", 0.3368, 0.0025, 0.0125], ["N", 0.1714, 0.168, 0.0125], ["N", 0.3364, 0.4992, 0.0125], ["N", 0.5033, 0.8349, 0.014], ["N", 0.5021, 0.337, 0.0128], ["N", 0.6701, 0.6673, 0.0136], ["N", 0.8333, 0.9993, 0.0147], ["N", 0.6668, 0.169, 0.0144], ["N", 0.8349, 0.5025, 0.0131], ["N", 0.0023, 0.833, 0.0132], ["N", 0.0044, 0.3332, 0.0142], ["Ga", 0.167, 0.6667, 0.0554], ["Ga", 0.3341, 0.0008, 0.0546], ["Ga", 0.1702, 0.1694, 0.0557], ["Ga", 0.3347, 0.5003, 0.0546], ["Ga", 0.5002, 0.8338, 0.0554], ["Ga", 0.5008, 0.3344, 0.0545], ["Ga", 0.6668, 0.6661, 0.055], ["Ga", 0.8312, 0.9993, 0.0567], ["Ga", 0.6656, 0.1673, 0.0556], ["Ga", 0.8329, 0.4998, 0.0548], ["Ga", 0.0001, 0.8305, 0.0559], ["Ga", 0.0015, 0.334, 0.0557], ["N", 0.0, 0.5, 0.0691], ["N", 0.1667, 0.8333, 0.0691], ["N", 0.0, 0.0, 0.0691], ["N", 0.1667, 0.3333, 0.0691], ["N", 0.3333, 0.6667, 0.0691], ["N", 0.3333, 0.1667, 0.0691], ["N", 0.5, 0.5, 0.0691], ["N", 0.6667, 0.8333, 0.0691], ["N", 0.5, 0.0, 0.0691], ["N", 0.6667, 0.3333, 0.0691], ["N", 0.8333, 0.6667, 0.0691], ["N", 0.8333, 0.1667, 0.0691], ["Ga", 0.0, 0.5, 0.1109], ["Ga", 0.1667, 0.8333, 0.1109], ["Ga", 0.0, 0.0, 0.1109], ["Ga", 0.1667, 0.3333, 0.1109], ["Ga", 0.3333, 0.6667, 0.1109], ["Ga", 0.3333, 0.1667, 0.1109], ["Ga", 0.5, 0.5, 0.1109], ["Ga", 0.6667, 0.8333, 0.1109], ["Ga", 0.5, 0.0, 0.1109], ["Ga", 0.6667, 0.3333, 0.1109], ["Ga", 0.8333, 0.6667, 0.1109], ["Ga", 0.8333, 0.1667, 0.1109], ["N", 0.1667, 0.6667, 0.1246], ["N", 0.3333, 1.0, 0.1246], ["N", 0.1667, 0.1667, 0.1246], ["N", 0.3333, 0.5, 0.1246], ["N", 0.5, 0.8333, 0.1246], ["N", 0.5, 0.3333, 0.1246], ["N", 0.6667, 0.6667, 0.1246], ["N", 0.8333, 1.0, 0.1246], ["N", 0.6667, 0.1667, 0.1246], ["N", 0.8333, 0.5, 0.1246], ["N", 0.0, 0.8333, 0.1246], ["N", 1.0, 0.3333, 0.1246], ["Ga", 0.1667, 0.6667, 0.1664], ["Ga", 0.3333, 1.0, 0.1664], ["Ga", 0.1667, 0.1667, 0.1664], ["Ga", 0.3333, 0.5, 0.1664], ["Ga", 0.5, 0.8333, 0.1664], ["Ga", 0.5, 0.3333, 0.1664], ["Ga", 0.6667, 0.6667, 0.1664], ["Ga", 0.8333, 1.0, 0.1664], ["Ga", 0.6667, 0.1667, 0.1664], ["Ga", 0.8333, 0.5, 0.1664], ["Ga", 0.0, 0.8333, 0.1664], ["Ga", 1.0, 0.3333, 0.1664], ["N", 0.0, 0.5, 0.1801], ["N", 0.1667, 0.8333, 0.1801], ["N", 0.0, 0.0, 0.1801], ["N", 0.1667, 0.3333, 0.1801], ["N", 0.3333, 0.6667, 0.1801], ["N", 0.3333, 0.1667, 0.1801], ["N", 0.5, 0.5, 0.1801], ["N", 0.6667, 0.8333, 0.1801], ["N", 0.5, 0.0, 0.1801], ["N", 0.6667, 0.3333, 0.1801], ["N", 0.8333, 0.6667, 0.1801], ["N", 0.8333, 0.1667, 0.1801], ["Ga", 0.0, 0.5, 0.2218], ["Ga", 0.1667, 0.8333, 0.2218], ["Ga", 0.0, 0.0, 0.2218], ["Ga", 0.1667, 0.3333, 0.2218], ["Ga", 0.3333, 0.6667, 0.2218], ["Ga", 0.3333, 0.1667, 0.2218], ["Ga", 0.5, 0.5, 0.2218], ["Ga", 0.6667, 0.8333, 0.2218], ["Ga", 0.5, 0.0, 0.2218], ["Ga", 0.6667, 0.3333, 0.2218], ["Ga", 0.8333, 0.6667, 0.2218], ["Ga", 0.8333, 0.1667, 0.2218], ["N", 0.1667, 0.6667, 0.2355], ["N", 0.3333, 1.0, 0.2355], ["N", 0.1667, 0.1667, 0.2355], ["N", 0.3333, 0.5, 0.2355], ["N", 0.5, 0.8333, 0.2355], ["N", 0.5, 0.3333, 0.2355], ["N", 0.6667, 0.6667, 0.2355], ["N", 0.8333, 1.0, 0.2355], ["N", 0.6667, 0.1667, 0.2355], ["N", 0.8333, 0.5, 0.2355], ["N", 0.0, 0.8333, 0.2355], ["N", 1.0, 0.3333, 0.2355], ["H", 0.3333, 1.0, 0.2573], ["H", 0.1667, 0.1667, 0.2573], ["H", 0.3333, 0.5, 0.2573], ["H", 0.5, 0.8333, 0.2573], ["H", 0.6667, 0.6667, 0.2573], ["H", 0.6667, 0.1667, 0.2573], ["H", 0.8333, 0.5, 0.2573], ["H", 0.0, 0.8333, 0.2573], ["H", 1.0, 0.3333, 0.2573], ["O", 0.3245, 0.6687, 0.6384], ["O", 0.5381, 0.6033, 0.8979], ["Zr", 0.6809, 0.8701, 0.7736], ["O", 0.1736, 0.4387, 0.7719], ["Zr", 0.6848, 0.6751, 0.9331], ["O", 0.5313, 0.1845, 0.7357], ["O", 0.956, 0.1176, 0.8556], ["Ca", 0.9739, 0.256, 0.7923], ["O", 0.8354, 0.6732, 0.6362], ["O", 0.7931, 0.037, 0.8045], ["Zr", 0.524, 0.1913, 0.9312], ["O", 0.4868, 0.4889, 0.6385], ["O", 0.8146, 0.8383, 0.8554], ["O", 0.1768, 0.1653, 0.6934], ["Zr", 0.6897, 0.3373, 0.7624], ["O", 0.1095, 0.169, 0.8114], ["O", 0.1636, 0.1321, 0.8853], ["Zr", 0.8935, 0.623, 0.7161], ["O", 0.8295, 0.1594, 0.9638], ["Ca", 0.9997, 0.9965, 0.7319], ["Ca", 0.3924, 0.7199, 0.7285], ["O", 0.6855, 0.8386, 0.961], ["O", 0.9917, 0.4739, 0.9622], ["Zr", 0.3317, 0.8244, 0.9369], ["Zr", 0.9367, 0.9919, 0.8886], ["O", 0.5953, 0.4489, 0.7621], ["Ca", 0.1, 0.8516, 0.7867], ["O", 0.3343, 0.6844, 0.962], ["O", 0.7144, 0.6187, 0.7052], ["Zr", 0.9901, 0.1619, 0.6648], ["O", 0.8925, 0.4139, 0.7842], ["O", 0.8396, 0.6822, 0.9586], ["O", 0.0896, 0.6448, 0.8063], ["O", 0.9936, 0.1936, 0.7457], ["Zr", 0.1779, 0.2811, 0.8569], ["O", 0.5164, 0.0006, 0.9596], ["O", 0.1702, 0.8355, 0.9597], ["Ca", 0.1496, 0.5332, 0.6713], ["O", 0.8116, 0.4106, 0.7278], ["O", 0.4102, 0.986, 0.8306], ["Zr", 0.1549, 0.9681, 0.6676], ["O", 0.0261, 0.316, 0.6933], ["O", 0.3291, 0.1736, 0.6421], ["O", 0.0544, 0.8876, 0.8335], ["Zr", 0.9917, 0.3168, 0.9408], ["O", 0.6494, 0.9765, 0.8606], ["Ca", 0.8297, 0.2156, 0.8784], ["O", 0.1665, 0.8471, 0.6388], ["O", 0.8645, 0.017, 0.6934], ["Zr", 0.8548, 0.5132, 0.6479], ["O", 0.8567, 0.1686, 0.6385], ["Zr", 0.6197, 0.0603, 0.8246], ["Zr", 0.9368, 0.9798, 0.8209], ["Ca", 0.5764, 0.4551, 0.8688], ["O", 0.9795, 0.4122, 0.905], ["O", 0.2221, 0.4087, 0.8913], ["O", 0.4907, 0.3044, 0.9034], ["Zr", 0.5549, 0.783, 0.8796], ["O", 0.3612, 0.6837, 0.8614], ["O", 0.3222, 0.024, 0.6927], ["Ca", 0.3174, 0.3166, 0.7916], ["O", 0.655, 0.325, 0.9599], ["O", 0.6709, 0.1496, 0.9136], ["O", 0.6545, 0.9795, 0.7457], ["Zr", 0.1613, 0.5494, 0.8803], ["O", 0.8853, 0.887, 0.7793], ["O", 0.6591, 0.8302, 0.638], ["O", 0.5335, 0.8645, 0.7988], ["O", 0.7859, 0.6117, 0.8994], ["Ca", 0.1722, 0.0083, 0.9336], ["O", 0.5054, 0.0105, 0.6365], ["Ca", 0.3209, 0.7553, 0.8188], ["O", 0.1616, 0.5531, 0.7241], ["Zr", 0.9094, 0.7132, 0.8649], ["O", 0.5556, 0.6805, 0.7489], ["O", 0.529, 0.5328, 0.9582], ["O", 0.0307, 0.6201, 0.862], ["Zr", 0.5289, 0.5099, 0.7272], ["O", 0.4873, 0.8543, 0.6925], ["Ca", 0.7972, 0.8057, 0.6701], ["O", 0.3294, 0.3346, 0.7427], ["Ca", 0.514, 0.1726, 0.6661], ["O", 0.2811, 0.7673, 0.7663], ["Ca", 0.3592, 0.3871, 0.9274], ["O", 0.9105, 0.1252, 0.9153], ["O", 0.1601, 0.3226, 0.9584], ["Ca", 0.4584, 0.9932, 0.7639], ["O", 0.6788, 0.3387, 0.6382], ["Zr", 0.3516, 0.3606, 0.6653], ["O", 0.0087, 0.4958, 0.6329], ["O", 0.4794, 0.3379, 0.6948], ["Ca", 0.965, 0.6121, 0.9301], ["Ca", 0.2694, 0.0027, 0.8672], ["O", 0.5051, 0.8507, 0.9134], ["O", 0.9957, 0.688, 0.7521], ["Zr", 0.0993, 0.5809, 0.7653], ["Zr", 0.9206, 0.4754, 0.8283], ["O", 0.2239, 0.0387, 0.755], ["O", 0.0201, 0.8655, 0.8969], ["O", 0.7717, 0.2677, 0.8369], ["O", 0.7436, 0.8643, 0.909], ["Zr", 0.4936, 0.8393, 0.6528], ["O", 0.1879, 0.69, 0.9099], ["O", 0.347, 0.0018, 0.9131], ["O", 0.1738, 0.3308, 0.6415], ["O", 0.3543, 0.4966, 0.699], ["O", 0.0724, 0.4091, 0.8435], ["Zr", 0.1622, 0.3653, 0.7291], ["Zr", 0.6949, 0.0017, 0.9349], ["O", 0.7873, 0.5467, 0.8377], ["O", 0.9639, 0.5684, 0.6831], ["O", 0.3643, 0.3529, 0.839], ["O", 0.9989, 0.8376, 0.6961], ["Zr", 0.344, 0.1629, 0.7236], ["Ca", 0.8114, 0.1606, 0.7186], ["O", 0.0108, 0.0032, 0.6415], ["O", 0.6166, 0.1717, 0.7884], ["O", 0.3474, 0.182, 0.9577]]}, "structure_after_r2scan": {"lattice_angstrom": [[9.567, 5.524, 0.0], [-9.567, 5.524, 0.0], [0.0, 0.0, 46.828]], "sites_fractional": [["Ga", 0.0054, 0.4978, 0.594], ["Ga", 0.1661, 0.8328, 0.5999], ["Ga", 0.9999, 0.9985, 0.6006], ["Ga", 0.1657, 0.3319, 0.6012], ["Ga", 0.3275, 0.662, 0.599], ["Ga", 0.3309, 0.1662, 0.6018], ["Ga", 0.4984, 0.4988, 0.6002], ["Ga", 0.6664, 0.8322, 0.5988], ["Ga", 0.499, 0.0031, 0.5976], ["Ga", 0.6614, 0.3275, 0.5982], ["Ga", 0.8319, 0.672, 0.5971], ["Ga", 0.8336, 0.1654, 0.6], ["N", 0.1685, 0.6704, 0.5842], ["N", 0.3312, 0.002, 0.5858], ["N", 0.1658, 0.166, 0.5869], ["N", 0.3307, 0.4973, 0.5861], ["N", 0.4974, 0.8321, 0.586], ["N", 0.4968, 0.3309, 0.586], ["N", 0.6623, 0.6645, 0.5851], ["N", 0.8339, 0.9979, 0.5859], ["N", 0.6688, 0.1664, 0.585], ["N", 0.8319, 0.4995, 0.5858], ["N", 0.001, 0.8353, 0.5853], ["N", 0.0012, 0.3278, 0.5845], ["Ga", 0.1683, 0.6688, 0.543], ["Ga", 0.3327, 0.0009, 0.5442], ["Ga", 0.1668, 0.1667, 0.5448], ["Ga", 0.3325, 0.4991, 0.5443], ["Ga", 0.4996, 0.833, 0.544], ["Ga", 0.4986, 0.3326, 0.5442], ["Ga", 0.6653, 0.6661, 0.5436], ["Ga", 0.834, 0.9999, 0.5442], ["Ga", 0.6676, 0.1667, 0.5435], ["Ga", 0.8323, 0.4998, 0.5435], ["Ga", 0.0009, 0.8346, 0.5438], ["Ga", 0.0006, 0.331, 0.5434], ["N", 0.0, 0.5, 0.53], ["N", 0.1667, 0.8333, 0.53], ["N", 0.0, 0.0, 0.53], ["N", 0.1667, 0.3333, 0.53], ["N", 0.3333, 0.6667, 0.53], ["N", 0.3333, 0.1667, 0.53], ["N", 0.5, 0.5, 0.53], ["N", 0.6667, 0.8333, 0.53], ["N", 0.5, 0.0, 0.53], ["N", 0.6667, 0.3333, 0.53], ["N", 0.8333, 0.6667, 0.53], ["N", 0.8333, 0.1667, 0.53], ["Ga", 0.0, 0.5, 0.4882], ["Ga", 0.1667, 0.8333, 0.4882], ["Ga", 0.0, 0.0, 0.4882], ["Ga", 0.1667, 0.3333, 0.4882], ["Ga", 0.3333, 0.6667, 0.4882], ["Ga", 0.3333, 0.1667, 0.4882], ["Ga", 0.5, 0.5, 0.4882], ["Ga", 0.6667, 0.8333, 0.4882], ["Ga", 0.5, 0.0, 0.4882], ["Ga", 0.6667, 0.3333, 0.4882], ["Ga", 0.8333, 0.6667, 0.4882], ["Ga", 0.8333, 0.1667, 0.4882], ["N", 0.1667, 0.6667, 0.4746], ["N", 0.3333, 1.0, 0.4746], ["N", 0.1667, 0.1667, 0.4746], ["N", 0.3333, 0.5, 0.4746], ["N", 0.5, 0.8333, 0.4746], ["N", 0.5, 0.3333, 0.4746], ["N", 0.6667, 0.6667, 0.4746], ["N", 0.8333, 1.0, 0.4746], ["N", 0.6667, 0.1667, 0.4746], ["N", 0.8333, 0.5, 0.4746], ["N", 0.0, 0.8333, 0.4746], ["N", 1.0, 0.3333, 0.4746], ["Ga", 0.1667, 0.6667, 0.4328], ["Ga", 0.3333, 1.0, 0.4328], ["Ga", 0.1667, 0.1667, 0.4328], ["Ga", 0.3333, 0.5, 0.4328], ["Ga", 0.5, 0.8333, 0.4328], ["Ga", 0.5, 0.3333, 0.4328], ["Ga", 0.6667, 0.6667, 0.4328], ["Ga", 0.8333, 1.0, 0.4328], ["Ga", 0.6667, 0.1667, 0.4328], ["Ga", 0.8333, 0.5, 0.4328], ["Ga", 0.0, 0.8333, 0.4328], ["Ga", 1.0, 0.3333, 0.4328], ["N", 0.0, 0.5, 0.4191], ["N", 0.1667, 0.8333, 0.4191], ["N", 0.0, 0.0, 0.4191], ["N", 0.1667, 0.3333, 0.4191], ["N", 0.3333, 0.6667, 0.4191], ["N", 0.3333, 0.1667, 0.4191], ["N", 0.5, 0.5, 0.4191], ["N", 0.6667, 0.8333, 0.4191], ["N", 0.5, 0.0, 0.4191], ["N", 0.6667, 0.3333, 0.4191], ["N", 0.8333, 0.6667, 0.4191], ["N", 0.8333, 0.1667, 0.4191], ["Ga", 0.0, 0.5, 0.3773], ["Ga", 0.1667, 0.8333, 0.3773], ["Ga", 0.0, 0.0, 0.3773], ["Ga", 0.1667, 0.3333, 0.3773], ["Ga", 0.3333, 0.6667, 0.3773], ["Ga", 0.3333, 0.1667, 0.3773], ["Ga", 0.5, 0.5, 0.3773], ["Ga", 0.6667, 0.8333, 0.3773], ["Ga", 0.5, 0.0, 0.3773], ["Ga", 0.6667, 0.3333, 0.3773], ["Ga", 0.8333, 0.6667, 0.3773], ["Ga", 0.8333, 0.1667, 0.3773], ["N", 0.1667, 0.6667, 0.3636], ["N", 0.3333, 1.0, 0.3636], ["N", 0.1667, 0.1667, 0.3636], ["N", 0.3333, 0.5, 0.3636], ["N", 0.5, 0.8333, 0.3636], ["N", 0.5, 0.3333, 0.3636], ["N", 0.6667, 0.6667, 0.3636], ["N", 0.8333, 1.0, 0.3636], ["N", 0.6667, 0.1667, 0.3636], ["N", 0.8333, 0.5, 0.3636], ["N", 0.0, 0.8333, 0.3636], ["N", 1.0, 0.3333, 0.3636], ["H", 0.3333, 1.0, 0.3419], ["H", 0.1667, 0.1667, 0.3419], ["H", 0.3333, 0.5, 0.3419], ["H", 0.5, 0.8333, 0.3419], ["H", 0.6667, 0.6667, 0.3419], ["H", 0.6667, 0.1667, 0.3419], ["H", 0.8333, 0.5, 0.3419], ["H", 0.0, 0.8333, 0.3419], ["H", 1.0, 0.3333, 0.3419], ["Ga", 0.0002, 0.4994, 0.0007], ["Ga", 0.1688, 0.8334, 0.9994], ["Ga", 0.9994, 0.0006, 0.0081], ["Ga", 0.1681, 0.335, 0.9986], ["Ga", 0.3335, 0.6672, 0.0], ["Ga", 0.34, 0.1704, 0.9975], ["Ga", 0.5038, 0.5036, 0.9977], ["Ga", 0.6649, 0.8305, 0.0003], ["Ga", 0.5033, 0.0011, 0.9996], ["Ga", 0.6672, 0.3349, 0.9982], ["Ga", 0.8318, 0.6667, 0.9982], ["Ga", 0.832, 0.1685, 0.0028], ["N", 0.1656, 0.667, 0.0141], ["N", 0.3354, 0.0021, 0.0128], ["N", 0.17, 0.1681, 0.0127], ["N", 0.3348, 0.4994, 0.0126], ["N", 0.5017, 0.8345, 0.0141], ["N", 0.5007, 0.3368, 0.0129], ["N", 0.6682, 0.667, 0.0137], ["N", 0.8318, 0.9994, 0.0147], ["N", 0.6658, 0.1686, 0.0143], ["N", 0.8333, 0.5021, 0.0131], ["N", 0.0001, 0.8326, 0.0133], ["N", 0.003, 0.333, 0.0144], ["Ga", 0.1667, 0.6666, 0.0553], ["Ga", 0.3341, 0.0008, 0.0546], ["Ga", 0.1701, 0.1697, 0.0556], ["Ga", 0.3344, 0.5003, 0.0545], ["Ga", 0.4999, 0.8337, 0.0553], ["Ga", 0.5006, 0.3344, 0.0544], ["Ga", 0.6665, 0.6659, 0.055], ["Ga", 0.8309, 0.9995, 0.0566], ["Ga", 0.6654, 0.1672, 0.0555], ["Ga", 0.8326, 0.4998, 0.0547], ["Ga", 0.9998, 0.8303, 0.0558], ["Ga", 0.0012, 0.334, 0.0556], ["N", 0.0, 0.5, 0.0691], ["N", 0.1667, 0.8333, 0.0691], ["N", 0.0, 0.0, 0.0691], ["N", 0.1667, 0.3333, 0.0691], ["N", 0.3333, 0.6667, 0.0691], ["N", 0.3333, 0.1667, 0.0691], ["N", 0.5, 0.5, 0.0691], ["N", 0.6667, 0.8333, 0.0691], ["N", 0.5, 0.0, 0.0691], ["N", 0.6667, 0.3333, 0.0691], ["N", 0.8333, 0.6667, 0.0691], ["N", 0.8333, 0.1667, 0.0691], ["Ga", 0.0, 0.5, 0.1109], ["Ga", 0.1667, 0.8333, 0.1109], ["Ga", 0.0, 0.0, 0.1109], ["Ga", 0.1667, 0.3333, 0.1109], ["Ga", 0.3333, 0.6667, 0.1109], ["Ga", 0.3333, 0.1667, 0.1109], ["Ga", 0.5, 0.5, 0.1109], ["Ga", 0.6667, 0.8333, 0.1109], ["Ga", 0.5, 0.0, 0.1109], ["Ga", 0.6667, 0.3333, 0.1109], ["Ga", 0.8333, 0.6667, 0.1109], ["Ga", 0.8333, 0.1667, 0.1109], ["N", 0.1667, 0.6667, 0.1246], ["N", 0.3333, 1.0, 0.1246], ["N", 0.1667, 0.1667, 0.1246], ["N", 0.3333, 0.5, 0.1246], ["N", 0.5, 0.8333, 0.1246], ["N", 0.5, 0.3333, 0.1246], ["N", 0.6667, 0.6667, 0.1246], ["N", 0.8333, 1.0, 0.1246], ["N", 0.6667, 0.1667, 0.1246], ["N", 0.8333, 0.5, 0.1246], ["N", 0.0, 0.8333, 0.1246], ["N", 1.0, 0.3333, 0.1246], ["Ga", 0.1667, 0.6667, 0.1664], ["Ga", 0.3333, 1.0, 0.1664], ["Ga", 0.1667, 0.1667, 0.1664], ["Ga", 0.3333, 0.5, 0.1664], ["Ga", 0.5, 0.8333, 0.1664], ["Ga", 0.5, 0.3333, 0.1664], ["Ga", 0.6667, 0.6667, 0.1664], ["Ga", 0.8333, 1.0, 0.1664], ["Ga", 0.6667, 0.1667, 0.1664], ["Ga", 0.8333, 0.5, 0.1664], ["Ga", 0.0, 0.8333, 0.1664], ["Ga", 1.0, 0.3333, 0.1664], ["N", 0.0, 0.5, 0.1801], ["N", 0.1667, 0.8333, 0.1801], ["N", 0.0, 0.0, 0.1801], ["N", 0.1667, 0.3333, 0.1801], ["N", 0.3333, 0.6667, 0.1801], ["N", 0.3333, 0.1667, 0.1801], ["N", 0.5, 0.5, 0.1801], ["N", 0.6667, 0.8333, 0.1801], ["N", 0.5, 0.0, 0.1801], ["N", 0.6667, 0.3333, 0.1801], ["N", 0.8333, 0.6667, 0.1801], ["N", 0.8333, 0.1667, 0.1801], ["Ga", 0.0, 0.5, 0.2218], ["Ga", 0.1667, 0.8333, 0.2218], ["Ga", 0.0, 0.0, 0.2218], ["Ga", 0.1667, 0.3333, 0.2218], ["Ga", 0.3333, 0.6667, 0.2218], ["Ga", 0.3333, 0.1667, 0.2218], ["Ga", 0.5, 0.5, 0.2218], ["Ga", 0.6667, 0.8333, 0.2218], ["Ga", 0.5, 0.0, 0.2218], ["Ga", 0.6667, 0.3333, 0.2218], ["Ga", 0.8333, 0.6667, 0.2218], ["Ga", 0.8333, 0.1667, 0.2218], ["N", 0.1667, 0.6667, 0.2355], ["N", 0.3333, 1.0, 0.2355], ["N", 0.1667, 0.1667, 0.2355], ["N", 0.3333, 0.5, 0.2355], ["N", 0.5, 0.8333, 0.2355], ["N", 0.5, 0.3333, 0.2355], ["N", 0.6667, 0.6667, 0.2355], ["N", 0.8333, 1.0, 0.2355], ["N", 0.6667, 0.1667, 0.2355], ["N", 0.8333, 0.5, 0.2355], ["N", 0.0, 0.8333, 0.2355], ["N", 1.0, 0.3333, 0.2355], ["H", 0.3333, 1.0, 0.2573], ["H", 0.1667, 0.1667, 0.2573], ["H", 0.3333, 0.5, 0.2573], ["H", 0.5, 0.8333, 0.2573], ["H", 0.6667, 0.6667, 0.2573], ["H", 0.6667, 0.1667, 0.2573], ["H", 0.8333, 0.5, 0.2573], ["H", 0.0, 0.8333, 0.2573], ["H", 1.0, 0.3333, 0.2573], ["O", 0.3208, 0.6649, 0.6387], ["O", 0.5285, 0.6009, 0.8987], ["Zr", 0.6677, 0.8496, 0.7757], ["O", 0.1579, 0.4248, 0.7723], ["Zr", 0.6783, 0.6745, 0.9332], ["O", 0.5104, 0.1694, 0.7376], ["O", 0.9465, 0.114, 0.8561], ["Ca", 0.9505, 0.2421, 0.7914], ["O", 0.8298, 0.6665, 0.6366], ["O", 0.7822, 0.0225, 0.8055], ["Zr", 0.5181, 0.1896, 0.9315], ["O", 0.4828, 0.4831, 0.6391], ["O", 0.8106, 0.8359, 0.8556], ["O", 0.1659, 0.1543, 0.6925], ["Zr", 0.6774, 0.3247, 0.7626], ["O", 0.0991, 0.1702, 0.8121], ["O", 0.1557, 0.1306, 0.8854], ["Zr", 0.8807, 0.6092, 0.7158], ["O", 0.8292, 0.1589, 0.9638], ["Ca", 0.9809, 0.9813, 0.7317], ["Ca", 0.3844, 0.7068, 0.7277], ["O", 0.6819, 0.839, 0.9613], ["O", 0.9882, 0.4709, 0.9623], ["Zr", 0.3245, 0.823, 0.9369], ["Zr", 0.9288, 0.9887, 0.8886], ["O", 0.5781, 0.432, 0.7639], ["Ca", 0.0786, 0.8384, 0.7856], ["O", 0.3293, 0.684, 0.9622], ["O", 0.703, 0.6133, 0.7074], ["Zr", 0.9832, 0.1524, 0.6647], ["O", 0.8822, 0.4099, 0.7843], ["O", 0.8329, 0.681, 0.9588], ["O", 0.0795, 0.6397, 0.8059], ["O", 0.978, 0.1813, 0.7453], ["Zr", 0.1652, 0.2795, 0.8576], ["O", 0.5118, 0.9997, 0.9599], ["O", 0.1665, 0.8371, 0.9602], ["Ca", 0.1417, 0.5206, 0.6713], ["O", 0.7919, 0.3969, 0.7274], ["O", 0.4051, 0.9856, 0.8306], ["Zr", 0.1442, 0.9568, 0.6678], ["O", 0.0152, 0.3038, 0.6933], ["O", 0.3271, 0.171, 0.6421], ["O", 0.0492, 0.885, 0.8333], ["Zr", 0.9889, 0.316, 0.94], ["O", 0.6422, 0.9726, 0.8616], ["Ca", 0.8211, 0.2137, 0.8783], ["O", 0.1629, 0.8415, 0.6388], ["O", 0.8549, 0.0056, 0.6927], ["Zr", 0.8509, 0.5057, 0.6471], ["O", 0.8512, 0.1631, 0.6385], ["Zr", 0.6119, 0.0522, 0.8249], ["Zr", 0.9322, 0.9775, 0.8213], ["Ca", 0.567, 0.4532, 0.8689], ["O", 0.965, 0.4114, 0.9053], ["O", 0.2023, 0.4015, 0.8933], ["O", 0.4853, 0.3045, 0.9041], ["Zr", 0.5435, 0.7795, 0.8801], ["O", 0.3491, 0.6808, 0.8623], ["O", 0.3127, 0.0149, 0.6924], ["Ca", 0.3029, 0.3336, 0.7924], ["O", 0.6513, 0.3233, 0.96], ["O", 0.6643, 0.1474, 0.9138], ["O", 0.6474, 0.9575, 0.7465], ["Zr", 0.1492, 0.5469, 0.8808], ["O", 0.8739, 0.8739, 0.7802], ["O", 0.653, 0.824, 0.6381], ["O", 0.5223, 0.8519, 0.8007], ["O", 0.7783, 0.6107, 0.8996], ["Ca", 0.1671, 0.008, 0.9332], ["O", 0.5027, 0.0076, 0.6369], ["Ca", 0.3088, 0.7523, 0.8195], ["O", 0.1503, 0.5414, 0.724], ["Zr", 0.9017, 0.7107, 0.8651], ["O", 0.5332, 0.6579, 0.7519], ["O", 0.5235, 0.5314, 0.9585], ["O", 0.0247, 0.6202, 0.8616], ["Zr", 0.5158, 0.4955, 0.7287], ["O", 0.4871, 0.8511, 0.6928], ["Ca", 0.7845, 0.7923, 0.6706], ["O", 0.3131, 0.3207, 0.7432], ["Ca", 0.508, 0.1676, 0.667], ["O", 0.2748, 0.7544, 0.7661], ["Ca", 0.3526, 0.3876, 0.9273], ["O", 0.904, 0.1235, 0.9152], ["O", 0.1563, 0.3225, 0.9588], ["Ca", 0.4553, 0.9774, 0.7638], ["O", 0.6736, 0.3317, 0.6381], ["Zr", 0.3459, 0.3529, 0.6656], ["O", 0.0086, 0.4935, 0.6327], ["O", 0.4676, 0.3267, 0.6957], ["Ca", 0.9533, 0.6054, 0.9303], ["Ca", 0.2591, 0.9967, 0.867], ["O", 0.4981, 0.8491, 0.914], ["O", 0.9858, 0.675, 0.7511], ["Zr", 0.0915, 0.5723, 0.7653], ["Zr", 0.9111, 0.4712, 0.8283], ["O", 0.1925, 0.0173, 0.7524], ["O", 0.0145, 0.8635, 0.8968], ["O", 0.7605, 0.2625, 0.8368], ["O", 0.7357, 0.8621, 0.9091], ["Zr", 0.4893, 0.8353, 0.653], ["O", 0.1778, 0.6873, 0.9107], ["O", 0.3411, 0.0005, 0.9133], ["O", 0.1681, 0.3258, 0.6418], ["O", 0.345, 0.4868, 0.6996], ["O", 0.0601, 0.4046, 0.8446], ["Zr", 0.1479, 0.3526, 0.7292], ["Zr", 0.6899, 0.001, 0.9349], ["O", 0.7783, 0.5422, 0.8385], ["O", 0.951, 0.5516, 0.6831], ["O", 0.3532, 0.3602, 0.8402], ["O", 0.9875, 0.8242, 0.6953], ["Zr", 0.3258, 0.1478, 0.7241], ["Ca", 0.7929, 0.1396, 0.7182], ["O", 0.0066, 0.9972, 0.6411], ["O", 0.6258, 0.156, 0.7866], ["O", 0.3431, 0.1787, 0.9582]]}, "definitions": "The barrier for holes is the channel's valence edge less the insulator's, and that for electrons is the insulator's conduction edge less the channel's. By our own rule, the glass's valence edge passes over one filled level for every 20 anions, which in oxides usually puts it 0.2 to 0.7 eV under the highest, and with nitrogen can put it further. Its conduction edge passes over up to as many empty levels that are spread over fewer than ten atoms.", "run_times": ["r²SCAN and HSE06 on the channel's crystal (4 atoms): 11 s on 16 vCPUs (Intel Xeon).", "melt, quench and vibrations of the glass with PET-MAD, 6 runs (104 atoms): 931 to 984 s each on 4 vCPUs (Intel Xeon).", "r²SCAN relaxation of the glass in the DFT code, 6 runs (104 atoms): 106 to 472 s each on 16 vCPUs (AMD EPYC, Intel Xeon).", "levels of the glass in the DFT code, once with HSE06 and twice with dielectric-dependent PBE0, 6 runs (104 atoms): 231 to 384 s each on 16 vCPUs (AMD EPYC).", "melt and quench of the insulator on the channel with PET-MAD, 10 runs (286 atoms): 710 to 1,575 s each on 16 vCPUs (AMD EPYC, Intel Xeon).", "r²SCAN relaxation of the stack in the DFT code, 10 runs (376 atoms): 304 to 622 s each on 16 vCPUs (AMD EPYC, Intel Xeon)."]}